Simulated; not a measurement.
{"formula": "KMgTiCl6", "space_group": "C2/c", "property": "magnetic ordering temperature, exchange couplings and magnons", "method": {"name": "r²SCAN+U+rVV10 (U = 1.4 eV on Ti) fit to collinear orders' energies, with a classical Monte Carlo", "program": "The DFT code and UppASD 6.0.2", "known_error": "On oxides and fluorides with a U it was mostly too low, and came within a quarter of the measured ordering temperature for 7 of 9 in our first test but only 1 of 11 in a second, where it gave 0.1 to 2 times the measured one, and it was far too high for a ferromagnetic iodide."}, "notes": ["These values belong to the calculated collinear order, which may well not be the real one, and another order would have others.", "The couplings are from the energies of collinear orders, with the relaxed crystal held. 13 runs were made, in cells of up to 36 atoms. The k-meshes have 12 to 24 points.", "The model leaves out anisotropy, which can hold a collinear order against a small gain.", "The Curie–Weiss temperature is much rougher than an ordering temperature, and can have the wrong sign where couplings compete.", "A coupling's neighbours are the number of such pairs that an atom of its first site has, on average.", "With the same couplings, quantum spins S would have mean-field and Curie–Weiss temperatures (S + 1)/S times as large as these classical ones.", "With a U the couplings and magnons may still be too strong. Classical spins order too low, which can hide that in the temperature.", "The remaining notes are on the crystal's structure and ground state.", "The crystal's structure is within 0.1 Å of space group P-31c.", "In our tests on five chlorides and bromides, the gap in r²SCAN with a U was up to 1.5 eV too narrow.", "r²SCAN+U+rVV10 can choose the wrong magnetic order, or give one to a crystal that really has none.", "A U can give moments to a compound with one d electron that really has none, as it does the metal SrVO₃, and VO₂, whose ions really pair.", "With a U, an order of the d orbitals can distort a crystal far more than it really does."], "caution": "The crystal's structure or ground state is in some doubt; see the notes after the results.", "values": {"curie_temperature_K": null, "mean_field_temperature_K": null, "curie_weiss_temperature_K": 0.27, "model_keeps_the_order": false, "magnon_bandwidth_meV": null, "mean_spins_with_what_they_induce_μB": {"Ti": 1.0}, "chief_couplings": [{"pair": "Ti–Ti", "distance_Å": 6.41, "neighbours": 2, "J_meV": -0.06}, {"pair": "Ti–Ti", "distance_Å": 6.41, "neighbours": 4, "J_meV": 0.05}, {"pair": "Ti–Ti", "distance_Å": 7.66, "neighbours": 2, "J_meV": 0.01}, {"pair": "Ti–Ti", "distance_Å": 7.66, "neighbours": 2, "J_meV": 0.0}, {"pair": "Ti–Ti", "distance_Å": 7.68, "neighbours": 2, "J_meV": -0.01}]}, "structure": {"cell": {"a": 6.419, "b": 11.102, "c": 13.423, "beta": 90.18}, "sites": [["K", "4a", 0, 0, 0], ["Mg", "4e", 0, 0.3298, 0.25], ["Ti", "4e", 0, 0.6657, 0.25], ["Cl", "8f", 0.1297, 0.4985, 0.8536], ["Cl", "8f", 0.1789, 0.1876, 0.8539], ["Cl", "8f", 0.1903, 0.184, 0.3558]], "relaxed_in": "r²SCAN+U+rVV10 (U = 1.4 eV on Ti)", "starting_structure": "a calculated one from the Alexandria database"}, "ground_state": {"method": "r²SCAN+U+rVV10", "program": "dft", "energy_above_hull_meV_per_atom": 3, "magnetic_order": "ferromagnetic", "kind_of_order_is_decided_in_this_method": false}, "notes_on_the_results": {"notes": ["They are fitted to E = −Σ J e·e over pairs of unit vectors, so a positive J favours parallel spins. There are 5 couplings, out to 7.7 Å, which take in those of longer bonds. The fit misses the energies by 0.00 meV per spin, where those energies span 0.24 meV per spin.", "All of one atom's couplings add up to: Ti +0.07 meV.", "Cooled in UppASD, the model ends in a spiral with a period of about 15 Å, 0.06 meV per spin below this order. That gain is 62.2% of the cooled state's energy. In that state the Ti–Ti pairs at 6.41 Å that are parallel in this order have a mean cosine of −0.06, and the Ti–Ti pairs at 7.68 Å that are parallel in this order have a mean cosine of −0.67.", "In a classical Monte Carlo (UppASD) the cooled state orders at 0.36 K, against 0.70 K in mean field. Since that state isn't the collinear order that was calculated, neither of its temperatures is given as a value.", "The remaining notes are on the crystal's structure and ground state.", "The crystal's relaxation began in space group P-31c with 18 atoms in the primitive cell, and didn't keep that symmetry.", "The magnetic order is undecided, since the lowest states are too close to rank with confidence."]}, "run_times": {"this_property": ["r²SCAN+U+rVV10 single point, 13 runs (spin-polarised): from 12 s (18 atoms, 24 k-points) to 37 s (36 atoms, 12 k-points) on 16 vCPUs (Intel Xeon), summing to 4.7 min.", "UppASD, classical Heisenberg Monte Carlo temperature scan with the model's ground state (2 spins and 12 couplings per cell, supercells of some thousands of spins): 26 s on 16 vCPUs (AMD EPYC).", "Together these used 83 vCPU-minutes."]}}